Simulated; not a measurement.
{"material": "amorphous Ti₅₇Nb₄₃ oxide", "family": "optical oxide films and glasses", "design": {"base": "Nb", "second": "Ti", "second_percent": 57, "third": null, "third_percent": 0, "fourth": null, "fourth_percent": 0}, "nominal_atomic_percent": {"Nb": 13.37, "O": 68.9, "Ti": 17.73}, "method": "One cell of this glass, which learned potentials quenched from the melt and DFT then relaxed. One cell's values scatter about the glass's. Springs kept the hot anions from pairing. So fast a quench leaves more disorder than a real glass has, and the composition may really crystallise or unmix. VASP then calculated the cells in r²SCAN+rVV10 at one k-point, without spin. A cell counts as relaxed if no force is over 0.15 eV/Å. A learned potential proposes how the ions follow a strain or a field, and directions in which it slides are pinned. That can leave one cell's modulus a fifth too high. The moduli are Voigt's averages, an upper bound. Neighbours are counted within 1.32 times the cation's usual distance to its three nearest anions, and their means are over the cations. The mean bond length averages each kind of bond's median. The formation energy is from the elements' crystals and molecules, whose runs had their own cutoff and k-meshes, with no correction. The electrons' responses are plain r²SCAN's. The spectrum is of independent electrons on a finer mesh, with the empty bands raised by HSE06's shift. Tauc's line is fitted where α is 30,000 to 200,000 per cm, and no gap is given where it ends well below the cells' lowest transitions. The index is at 633 nm, from ε∞ in a finite field, with that spectrum's dispersion.", "check_against_measurements": {"summary": "Against measurements on dense films and bulk glasses of oxides and oxynitrides, this method's mean error, and its root-mean-square error in a change, were: density 1% low and 5% (45 cases); Young's modulus 18% low and 21% (29 cases); index 1% high and 3% (34 cases); dielectric constant κ 3% low and 37% (76 cases); Tauc gap 13% low and 23% (31 cases, and 1 with no value). Over amorphous materials of all sorts, they were 1% high and 2% for 50 bond lengths, and 1% high and 13% for 53 coordination numbers. No formation energy or thermal conductivity was compared.", "properties": {"density": {"bar": "met", "least_change_taken_as_resolved": "12%"}, "Young's modulus": {"bar": "missed, with an error in a change of 21% (23% among films), against a bar of 11% and 64% for predicting no change", "least_change_taken_as_resolved": "26%"}, "refractive index": {"bar": "missed, with an error in a change of 4.1% among films, against a bar of 3.5% and 19% for predicting no change", "least_change_taken_as_resolved": "7%"}, "dielectric constant κ": {"bar": "missed, with an error in a change of 37% (45% among films), against a bar of 15% and 90% for predicting no change", "least_change_taken_as_resolved": "57%"}, "Tauc gap": {"bar": "missed, with an error in a change of 23%, against a bar of 9% and 39% for predicting no change", "least_change_taken_as_resolved": "26%"}, "mean bond length": {"bar": "missed, with an error in a change of 2.7% among films, against a bar of 2% and 22% for predicting no change", "least_change_taken_as_resolved": "4%"}, "mean coordination number": {"bar": "missed, with an error in a change of 13% (15% among films), against a bar of 10% and 69% for predicting no change", "least_change_taken_as_resolved": "17%"}}}, "atoms_in_the_cell": {"Nb": 14, "O": 71, "Ti": 18}, "density_g_per_cm3": 4.291, "youngs_modulus_gpa": 90.18, "mean_coordination": 5.594, "mean_bond_length_angstrom": 1.952, "formation_energy_ev_per_atom": -3.07, "bulk_modulus_gpa": 75.462, "shear_modulus_gpa": 34.663, "failures": [], "structure_from_the_learned_potential": {"cubic_cell_side_angstrom": 10.841, "positions_angstrom": {"Nb": [[9.921, 3.751, 9.417], [4.648, 1.258, 7.492], [5.134, 7.452, 0.189], [7.534, 0.514, 5.686], [1.093, 9.338, 6.796], [7.954, 0.953, 8.868], [9.051, 10.627, 2.537], [10.369, 9.762, 9.665], [0.253, 1.677, 6.692], [7.599, 5.305, 7.759], [3.1, 3.217, 5.233], [2.017, 7.003, 2.161], [10.205, 7.769, 3.956], [8.735, 7.855, 0.941]], "O": [[3.345, 5.823, 2.875], [4.34, 2.938, 3.584], [5.052, 9.762, 3.92], [10.491, 8.571, 8.039], [8.231, 3.574, 3.655], [8.538, 10.501, 4.422], [9.517, 9.721, 0.752], [6.512, 1.393, 7.454], [8.714, 8.428, 2.858], [2.587, 4.24, 9.329], [7.135, 10.548, 2.157], [5.881, 3.72, 10.309], [2.521, 8.88, 5.478], [9.671, 7.809, 10.036], [1.155, 1.418, 1.774], [4.234, 9.389, 0.291], [10.608, 5.448, 10.158], [9.601, 0.757, 9.738], [7.06, 8.184, 0.533], [1.252, 6.97, 4.06], [3.181, 2.923, 0.845], [2.673, 8.67, 2.463], [10.158, 1.298, 3.312], [4.795, 0.851, 1.735], [6.641, 1.76, 4.665], [9.556, 6.115, 4.47], [2.708, 5.008, 5.547], [6.771, 1.059, 10.316], [4.866, 8.268, 7.031], [1.233, 7.144, 6.778], [5.814, 4.756, 7.788], [0.847, 0.187, 5.483], [7.494, 7.108, 7.338], [9.091, 3.73, 0.47], [7.772, 9.959, 8.553], [4.583, 10.65, 8.727], [1.558, 6.936, 9.196], [5.748, 8.029, 9.373], [6.557, 3.038, 1.835], [1.132, 9.531, 10.343], [9.777, 5.286, 7.943], [2.412, 9.314, 8.1], [4.597, 2.865, 6.245], [4.306, 7.284, 4.825], [2.061, 2.294, 6.578], [0.22, 2.724, 8.321], [5.94, 5.85, 1.105], [4.343, 5.907, 9.842], [7.738, 5.427, 9.715], [0.066, 9.751, 3.086], [6.469, 9.884, 6.217], [5.136, 7.967, 2.18], [10.447, 3.025, 5.562], [8.635, 5.985, 1.37], [5.999, 5.107, 3.941], [0.458, 2.957, 10.781], [8.738, 1.368, 1.424], [1.999, 2.314, 3.922], [0.338, 0.003, 7.909], [8.328, 3.044, 8.719], [2.853, 0.14, 3.026], [2.431, 0.778, 10.025], [10.393, 8.663, 5.487], [1.536, 5.381, 1.008], [3.98, 2.421, 8.846], [3.149, 7.191, 0.538], [8.036, 4.417, 6.153], [10.826, 7.085, 1.922], [3.927, 0.185, 6.138], [10.637, 3.991, 2.557], [8.964, 1.081, 6.842]], "Ti": [[6.614, 1.198, 1.275], [10.382, 2.383, 1.663], [3.144, 10.022, 9.71], [6.364, 3.364, 3.641], [3.241, 1.93, 2.409], [4.412, 9.302, 5.566], [10.705, 6.79, 8.648], [2.43, 5.824, 10.254], [7.154, 4.628, 0.448], [1.023, 0.428, 3.508], [9.282, 4.287, 4.835], [10.406, 5.217, 1.224], [6.45, 8.604, 7.782], [4.957, 6.492, 3.338], [2.256, 2.561, 10.22], [4.242, 9.815, 2.322], [2.426, 6.871, 5.486], [4.677, 4.202, 9.116]]}}, "structure_relaxed_by_dft": {"cubic_cell_side_angstrom": 10.848, "positions_angstrom": {"Nb": [[9.902, 3.756, 9.428], [4.642, 1.264, 7.487], [5.143, 7.446, 0.199], [7.542, 0.512, 5.689], [1.092, 9.36, 6.795], [7.951, 0.961, 8.872], [9.059, 10.626, 2.531], [10.377, 9.777, 9.675], [0.263, 1.689, 6.712], [7.603, 5.331, 7.762], [3.115, 3.227, 5.224], [2.029, 7.013, 2.176], [10.213, 7.766, 3.959], [8.747, 7.848, 0.936]], "O": [[3.358, 5.83, 2.896], [4.348, 2.944, 3.585], [5.044, 9.771, 3.916], [10.501, 8.593, 8.043], [8.248, 3.561, 3.66], [8.535, 10.509, 4.408], [9.518, 9.725, 0.754], [6.513, 1.381, 7.45], [8.727, 8.432, 2.85], [2.563, 4.245, 9.339], [7.14, 10.551, 2.153], [5.888, 3.722, 10.32], [2.519, 8.881, 5.481], [9.674, 7.814, 10.035], [1.178, 1.421, 1.771], [4.249, 9.394, 0.302], [10.626, 5.444, 10.156], [9.598, 0.763, 9.744], [7.066, 8.184, 0.53], [1.252, 6.982, 4.068], [3.186, 2.938, 0.836], [2.677, 8.681, 2.493], [10.184, 1.282, 3.296], [4.803, 0.861, 1.736], [6.643, 1.752, 4.661], [9.546, 6.109, 4.462], [2.715, 5.014, 5.543], [6.772, 1.062, 10.324], [4.846, 8.285, 7.045], [1.241, 7.136, 6.801], [5.813, 4.784, 7.825], [0.845, 0.187, 5.482], [7.484, 7.139, 7.356], [9.108, 3.723, 0.471], [7.777, 9.973, 8.535], [4.603, 10.648, 8.726], [1.55, 6.978, 9.244], [5.724, 8.04, 9.384], [6.576, 3.045, 1.835], [1.128, 9.55, 10.356], [9.761, 5.301, 7.94], [2.415, 9.323, 8.106], [4.606, 2.869, 6.249], [4.323, 7.289, 4.855], [2.067, 2.297, 6.579], [0.216, 2.744, 8.329], [5.96, 5.852, 1.072], [4.333, 5.895, 9.868], [7.784, 5.38, 9.713], [0.074, 9.739, 3.091], [6.453, 9.888, 6.206], [5.145, 7.961, 2.185], [10.431, 3.017, 5.563], [8.641, 5.978, 1.359], [6.024, 5.114, 3.925], [0.449, 2.962, 10.789], [8.746, 1.369, 1.419], [2.009, 2.304, 3.929], [0.357, 0.017, 7.921], [8.322, 3.03, 8.712], [2.86, 0.147, 3.012], [2.463, 0.774, 10.038], [10.413, 8.665, 5.495], [1.546, 5.391, 1.024], [3.971, 2.417, 8.85], [3.148, 7.203, 0.55], [8.002, 4.413, 6.159], [10.835, 7.09, 1.926], [3.898, 0.192, 6.145], [10.656, 3.986, 2.539], [8.978, 1.071, 6.841]], "Ti": [[6.62, 1.199, 1.275], [10.394, 2.378, 1.649], [3.17, 10.025, 9.703], [6.368, 3.366, 3.642], [3.233, 1.933, 2.405], [4.422, 9.324, 5.567], [10.72, 6.803, 8.645], [2.428, 5.832, 10.268], [7.176, 4.615, 0.457], [1.029, 0.408, 3.512], [9.264, 4.288, 4.863], [10.434, 5.218, 1.218], [6.429, 8.634, 7.797], [4.964, 6.513, 3.371], [2.257, 2.562, 10.224], [4.239, 9.824, 2.308], [2.432, 6.88, 5.507], [4.677, 4.196, 9.131]]}}, "run_times": ["melt and quench on the learned potential PET-MAD-S 1.6 (with VASP's single points, to correct its pressure), 6 runs (96 to 103 atoms): 5,205 to 5,904 s each on 4 vCPUs (AMD EPYC).", "r²SCAN+rVV10 relaxation in VASP, 6 runs (96 to 103 atoms): 437 to 1,441 s each on 16 vCPUs (AMD EPYC, Intel Xeon).", "r²SCAN response to a field in VASP, 4 runs (96 to 103 atoms): 1,576 to 2,802 s each on 16 vCPUs (AMD EPYC, Intel Xeon).", "r²SCAN+rVV10 force constants in VASP, 4 runs (96 to 103 atoms): 619 to 1,651 s each on 16 vCPUs (AMD EPYC, Intel Xeon).", "r²SCAN+rVV10 elastic constants in VASP, 5 runs (103 atoms): 1,748 to 3,367 s each on 16 vCPUs (AMD EPYC).", "HSE06 levels in VASP, 4 runs (96 to 103 atoms): 172 to 397 s each on 16 vCPUs (AMD EPYC, Intel Xeon).", "r²SCAN optical spectrum in VASP, 4 runs (96 to 103 atoms): 699 to 1,243 s each on 16 vCPUs (AMD EPYC, Intel Xeon).", "r²SCAN+rVV10 elastic constants in VASP, with no result: 960 s on 16 vCPUs (AMD EPYC)."]}